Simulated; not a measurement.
{"formula": "ScTi2", "space_group": "Cmcm", "property": "magnetic ground state among collinear orders", "method": {"name": "r²SCAN", "program": "dft", "known_error": "On metals with no moment on V to Ni or in an f shell in our tests, it told rightly whether a magnet has a net moment or is an antiferromagnet in 4 of 7, gave moments to 7 of 18 that have no magnetic order, and made weak magnets' moments several times too large. Its competing phases and elements may have used any of our builds. Put on one zero, their energies agreed within 0.13 meV per atom in nine of ten, but about one magnetic run in fifty ended in another state."}, "notes": ["The moments are spins alone, and a site's is that within a sphere whose radius is about 0.4 of its atom's shortest bond."], "caution": "Some of these results are doubtful; see the notes after them.", "structure": {"cell": {"a": 9.68, "b": 5.122, "c": 4.778}, "sites": [["Sc", "4c", 0, 0.1948, 0.25], ["Ti", "8g", 0.1823, 0.6677, 0.25]], "relaxed_in": "r²SCAN", "starting_structure": "a calculated one from the Open Quantum Materials Database"}, "values": {"magnetic_order": "antiferromagnetic", "kind_of_order_is_decided_in_this_method": true, "net_moment_μB_per_formula_unit": 0.0, "site_moments_μB": {"Ti": [0.66, -0.66]}, "list_of_orders": [{"order": "the ground state's order (spins opposed in all of the Ti–Ti pairs at 2.79 Å, all at 2.83 Å and all at 3.63 Å)", "energy_meV_per_magnetic_atom": -10.3}, {"order": "spins opposed in none of the Ti–Ti pairs at 2.79 Å, all at 2.83 Å and all at 3.63 Å (0.4 μB on Ti)", "energy_meV_per_magnetic_atom": -2.1}, {"order": "spins opposed in all of the Ti–Ti pairs at 2.79 Å, none at 2.83 Å and none at 3.63 Å (0.3 μB on Ti)", "energy_meV_per_magnetic_atom": -1.4}, {"order": "spins opposed in all of the Ti–Ti pairs at 2.79 Å, none at 2.83 Å and all at 3.63 Å (0.2 μB on Ti)", "energy_meV_per_magnetic_atom": -0.3}, {"order": "no moments", "energy_meV_per_magnetic_atom": 0}]}, "ground_state": {"method": "r²SCAN", "program": "dft", "energy_above_hull_meV_per_atom": 58}, "notes_on_the_results": {"notes": ["By their coarse meshes of k-points, the list's energies can be several meV off.", "Spins are opposed in all of the Ti–Ti pairs at 2.85 Å and in all at 2.88 Å. The spins form alternating (100) layers, 1.3 to 3.5 Å apart. Only some starts reach its moments, and DFT often gives such a metal moments that the real one lacks, so this one's may not be real.", "This is the lowest state found from 16 collinear starts. The list's distances and energies, per Ti, are from rougher runs with fewer k-points, on the structure relaxed from parallel spins. With the two compared states relaxed and with the full k-points, this state lies 14.6 meV per Ti below the state without moments."]}}